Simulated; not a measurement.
{"formula": "RbOsF8", "space_group": "P4/nmm", "property": "refractive index and optical absorption", "method": {"name": "r²SCAN by independent particles, moved to HSE06's gap, without excitons, local fields, phonons or spin–orbit coupling", "program": "dft", "known_error": "We have no test on magnets, and in our tests on 54 other crystals with direct gaps over 1.2 eV, it missed the refractive index measured below the gap by 3% on average."}, "notes": ["Spin–orbit coupling, which is left out, may change the gap and this spectrum.", "The onsets share the error of HSE06's gap. In our one test on a magnet of a 4d or 5d metal HSE06's gap was about 2 eV wider than the measured one, and in 44 magnetic insulators of 3d metals it missed by 0.7 eV on average.", "The remaining notes are on the crystal's structure and ground state.", "The magnetic orders were compared without spin–orbit coupling, which is strong on Os, and can change which is lowest.", "r²SCAN can choose the wrong magnetic order, or give one to a crystal that really has none."], "caution": "Some of these results are doubtful; see the notes after them.", "structure": {"origin_choice": 2, "cell": {"a": 7.535, "c": 4.997}, "sites": [["Rb", "2a", 0.75, 0.25, 0], ["Os", "2c", 0.25, 0.25, 0.3843], ["F", "8i", 0.25, 0.036, 0.5833], ["F", "8j", 0.0993, 0.0993, 0.178]], "relaxed_in": "r²SCAN", "starting_structure": "a guess, made by putting other elements into another crystal's structure, and relaxing or resizing it with learned potentials"}, "values": {"refractive_index_at_long_wavelengths": 1.7, "electronic_permittivity": 2.9, "refractive_index_at_589_nm": 1.74, "refractive_index_at_589_nm_by_polarisation": {"across c": 1.75, "along c": 1.72}, "birefringence_at_long_wavelengths": 0.04, "birefringence_at_589_nm": 0.027, "abbe_number": 21, "onset_of_direct_absorption_at_1_per_μm_eV": 2.89, "onset_above_band_gap_eV": 0.01, "onset_of_direct_absorption_at_10_per_μm_eV": 4.67, "direct_absorption_at_589_nm_per_μm": 0, "efficiency_of_an_ideal_solar_cell_0.5_μm_thick_by_direct_absorption_percent": 1.2}, "ground_state": {"method": "r²SCAN", "program": "dft", "energy_above_hull_meV_per_atom": 0, "magnetic_order": "antiferromagnetic"}, "notes_on_the_results": {"notes": ["Every transition is moved up by 1.47 eV, which makes the least direct gap 2.89 eV, as in HSE06. That is also its band gap.", "The transition across r²SCAN's least direct gap is weak: its Kane energy 2|p|²/m is 0.02 eV, as a mean over polarisations (0.00 across c and 0.06 along c). Several states lie at each end, and the Kane energy is summed over those at one end. The first transition at that point whose mean Kane energy is 1 eV or more lies 2.63 eV higher.", "Some polarisation reaches 1 per μm at 2.89 eV, and each has done so by 3.96 eV. But they don't all reach it at once until 4.21 eV. By axis, it is first reached at 3.96 eV across c and 2.89 eV along c.", "Up to 10 eV, the mean ε₂, smoothed by 0.1 eV, has 5 peaks, of which the lowest in energy and the most prominent are 0.91 at 4.8 eV, 3.0 at 5.6 eV, 4.6 at 7.6 eV and 5.5 at 9.6 eV.", "Sunlight (AM1.5G) offers 2.5 mA/cm² above the band gap of 2.89 eV, of which a film 500 nm thick on a mirror, with no reflection at its front, absorbs 0.5. With only the radiative loss of a perfect absorber with that gap, a film's efficiency would be 1.2%. That is as uncertain as the absorption near the edge.", "The shift exceeds the gap that it corrects, so the strength of the absorption near the edge is uncertain. Where that absorption is strong, the index is uncertain too, even at long wavelengths. In a magnet one shift for all transitions is crude, and those within an ion's own shell, which colour many such crystals, are missing. If p, d or f levels of Os form a band edge, spin–orbit coupling mixes them, which can brighten a weak or forbidden transition, though not one that parity forbids, and can shrink the spread between polarisations.", "The remaining notes are on the crystal's structure and ground state.", "Without a U, the gap in r²SCAN of a compound with moments on an open d shell can be several times too narrow."]}, "run_times": {"this_property": ["HSE06 single point with band energies (40 atoms, 3×3×3 k-mesh, bands at 6 k-points, spin-polarised): 89 s on 32 vCPUs (Intel Xeon).", "r²SCAN single point with independent-particle optics (40 atoms, 64 k-points, 303 bands, k·p interpolation between the k-points, spin-polarised): 44 s on 16 vCPUs (AMD EPYC).", "r²SCAN single point with independent-particle optics (40 atoms, 64 k-points, 1 k-point for the optics, 71 empty bands, spin-polarised): 2.4 min on 16 vCPUs (Intel Xeon).", "Together these used 97 vCPU-minutes."]}}